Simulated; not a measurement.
{"formula": "CsLiAc2S4", "space_group": "Cmcm", "property": "electric field gradients and quadrupole couplings", "method": {"name": "r²SCAN+rVV10", "program": "dft", "known_error": "In our tests on 74 crystals, 83 quadrupole couplings of various elements lay typically 10% from the measured ones, and within 25% four times in five, though small ones can be far off."}, "notes": ["The gradients are for atoms at rest. Vzz is the tensor's principal value of largest size. A coupling is the size of eQVzz/h, for the isotope's tabulated quadrupole moment Q (Stone, IAEA, INDC(NDS)-0833, 2021). A site's number counts its element's sites in the structure's order.", "We haven't compared a gradient at Ac with measurement, so the known error doesn't cover it.", "The values leave out spin–orbit coupling.", "The remaining notes are on the crystal's structure and ground state.", "The gap in r²SCAN+rVV10 is typically 20 to 30% too narrow, by our tests."], "caution": "Some of these results are doubtful; see the notes after them.", "structure": {"cell": {"a": 4.385, "b": 14.768, "c": 14.851}, "sites": [["Cs", "4c", 0, 0.1045, 0.25], ["Li", "4c", 0, 0.8295, 0.25], ["Ac", "8f", 0, 0.3664, 0.0588], ["S", "4a", 0, 0, 0], ["S", "4c", 0, 0.4136, 0.25], ["S", "8f", 0, 0.2577, 0.6098]], "relaxed_in": "r²SCAN+rVV10", "starting_structure": "a calculated one from the Alexandria database"}, "values": {"sites": {"Cs": {"Vzz_1e21_V_per_m2": -3.6, "asymmetry": 0.17, "isotope": "133Cs", "quadrupole_coupling_size_MHz": 0.299, "highest_NQR_line_MHz": 0.064}, "Li": {"Vzz_1e21_V_per_m2": -0.055, "asymmetry": 0.63, "Vzz_axis": "along a", "isotope": "7Li", "quadrupole_coupling_size_MHz": 0.053, "highest_NQR_line_MHz": 0.028}, "Ac": {"Vzz_1e21_V_per_m2": 7.2, "asymmetry": 0.3}, "S1": {"Vzz_1e21_V_per_m2": -1.11, "asymmetry": 0.58, "isotope": "33S", "quadrupole_coupling_size_MHz": 1.86, "highest_NQR_line_MHz": 0.98}, "S2": {"Vzz_1e21_V_per_m2": 1.76, "asymmetry": 0.97, "isotope": "33S", "quadrupole_coupling_size_MHz": 2.95, "highest_NQR_line_MHz": 1.69}, "S3": {"Vzz_1e21_V_per_m2": -0.72, "asymmetry": 0.83, "isotope": "33S", "quadrupole_coupling_size_MHz": 1.21, "highest_NQR_line_MHz": 0.673}}}, "ground_state": {"method": "r²SCAN+rVV10", "program": "dft", "energy_above_hull_meV_per_atom": 9, "magnetic_order": "none"}, "notes_on_the_results": {"notes": ["Where the asymmetry is near 1, Vzz's sign and axis say little."]}, "run_times": {"this_property": ["r²SCAN+rVV10 single point with electric field gradients (16 atoms, 80 k-points): 15 s on 16 vCPUs (Intel Xeon)."]}}